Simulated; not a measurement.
{"material": "amorphous Ge₅₀Si₁₁Te₃₉", "nominal_atomic_percent": {"Ge": 50.0, "Si": 11.0, "Te": 39.0}, "how_its_cells_were_made": "A learned potential (a NEP) cooled 6 melts of about 100 atoms (starting temperature 1200 K) at 0.7 K/ps, under 0.3 GPa, and another, PET-MAD, annealed them. VASP, in r²SCAN+rVV10 without spin, then relaxed each glass's atoms and volume at 0 K. The melts were cooled under a load, which was chosen to bring six trial glasses near their measured densities. So fast a quench leaves more disorder than a real glass has, and the composition may really crystallise or unmix.", "cell": "Number 2 of 6. One cell's values scatter about the glass's.", "atoms_in_the_cell": {"Ge": 50, "Si": 11, "Te": 39}, "structure": {"method": "A learned potential's quench, last relaxed in r²SCAN+rVV10 by our DFT code.", "cubic_cell_side_angstrom": 14.336, "positions_angstrom": {"Ge": [[5.93, 3.96, 5.93], [6.61, 0.52, 10.5], [6.97, 12.05, 4.89], [14.18, 6.76, 8.01], [12.41, 10.15, 10.07], [11.19, 2.94, 14.21], [14.29, 6.26, 5.38], [2.23, 8.85, 9.62], [13.96, 3.81, 4.99], [1.6, 13.69, 5.37], [0.32, 2.6, 7.05], [11.14, 8.25, 6.97], [11.0, 13.2, 4.09], [3.69, 12.72, 6.32], [7.48, 12.16, 10.91], [9.52, 6.32, 6.93], [7.99, 4.24, 9.53], [1.71, 7.49, 3.97], [5.62, 4.62, 12.39], [5.47, 3.23, 3.54], [13.31, 2.09, 11.05], [0.5, 5.76, 0.78], [7.76, 1.32, 12.6], [5.65, 14.08, 5.41], [1.91, 11.15, 2.12], [3.35, 11.33, 12.5], [10.9, 4.35, 1.89], [11.35, 7.67, 0.31], [14.27, 0.68, 2.4], [8.59, 5.08, 2.47], [1.96, 3.94, 1.74], [9.18, 11.37, 9.14], [0.1, 5.3, 12.64], [6.25, 2.68, 13.92], [12.59, 6.08, 1.82], [5.53, 10.38, 3.73], [0.19, 1.22, 14.33], [7.3, 7.15, 2.08], [6.55, 8.12, 4.33], [8.79, 13.99, 14.02], [8.61, 11.58, 6.68], [5.08, 13.86, 1.76], [2.81, 1.64, 10.38], [13.3, 9.14, 12.21], [11.87, 0.7, 2.74], [2.6, 1.42, 4.62], [7.16, 3.22, 1.82], [9.55, 2.92, 12.4], [9.68, 2.81, 8.2], [10.95, 0.59, 0.47]], "Si": [[4.3, 10.24, 9.31], [7.54, 13.86, 1.7], [2.44, 2.21, 0.06], [4.0, 10.47, 5.55], [0.62, 12.84, 3.35], [4.29, 11.59, 2.0], [4.05, 4.89, 2.59], [13.39, 3.15, 13.27], [0.97, 2.6, 3.43], [4.69, 0.98, 3.62], [4.5, 1.06, 14.32]], "Te": [[9.88, 13.93, 6.32], [3.5, 12.62, 8.89], [0.17, 3.81, 9.39], [12.9, 11.44, 4.09], [8.85, 8.53, 0.47], [8.6, 5.27, 11.92], [2.75, 3.63, 12.34], [5.36, 9.26, 7.26], [4.1, 6.54, 4.59], [8.52, 4.61, 5.09], [12.75, 13.78, 13.34], [12.48, 10.04, 0.16], [2.54, 6.56, 8.48], [1.59, 8.81, 12.19], [9.66, 9.68, 5.29], [8.82, 11.94, 2.85], [0.01, 9.68, 8.32], [1.43, 8.19, 1.46], [2.94, 2.72, 6.87], [12.05, 6.77, 12.21], [7.31, 6.42, 8.3], [12.3, 7.37, 4.08], [9.31, 11.75, 12.82], [8.46, 1.36, 3.13], [4.38, 14.21, 12.03], [6.22, 9.73, 10.89], [1.62, 9.75, 5.28], [11.3, 4.92, 8.22], [5.16, 6.23, 0.74], [5.17, 10.47, 14.27], [11.51, 2.95, 4.15], [5.61, 3.22, 10.0], [13.87, 0.12, 6.79], [1.66, 12.45, 14.17], [6.52, 1.52, 7.06], [0.59, 0.09, 10.73], [10.72, 1.54, 10.43], [11.62, 12.4, 8.97], [10.08, 8.85, 9.53]]}}, "density": {"method": "The volume that VASP's r²SCAN+rVV10 gave after the learned potential's quench.", "known_error": "It was about 4% under the measured density in 32 chalcogenide glasses and films.", "g_per_cm3": 5.03}, "thermal_conductivity": {"method": "Calculated by the harmonic theory of Allen and Feldman, in r²SCAN+rVV10 without spin, by our plane-wave PAW DFT code. That relaxed the cell's atoms again at its volume, to 0.003 eV/Å, and found its force constants by perturbation theory, at 300 eV and Γ. They were interpolated to 4×4×4 wavevectors, with the long-ranged forces of the Born charges. A mode's diffusivity sums its couplings to the others by the heat flux, and we gave that sum's delta function a Gaussian's standard deviation of 0.41 meV, which is four spacings of the lower half of the modes. The modes have Bose–Einstein statistics, and the structure is frozen at every temperature. Anharmonicity, the long free paths of sound waves, any electrons' heat and a film's interfaces are left out.", "known_error": "It usually reads low, and it failed its check on changes. For about 35 chalcogenide glasses and films at room temperature, it gave a median of about 0.75 of the measured value, and 0.6 to 1.15 for eight in ten. Most bulk selenides read about 0.7, as did Ge₂Sb₂Te₅, the best-measured film, while one laboratory's films and two Te-rich glasses mostly read high. It followed the changes among bulk Ge–Ga–Se glasses, but among like tellurides it did worse than assuming none. Other temperatures are unchecked, and many such glasses soften or crystallise below 600 K.", "at_300_k_w_per_m_k": 0.165, "along_x_y_and_z_at_300_k_w_per_m_k": [0.19, 0.146, 0.159], "by_temperature_w_per_m_k": {"100 K": 0.149, "150 K": 0.158, "200 K": 0.162, "250 K": 0.164, "300 K": 0.165, "400 K": 0.166, "500 K": 0.167, "600 K": 0.167}}, "dielectric_response": {"method": "Perturbation theory in r²SCAN+rVV10 by our DFT code, on one shifted k-point, with the ions' part from the harmonic modes at Γ. One soft mode can dominate that part in a cell.", "known_error": "These weren't checked against measurements, and defect levels in a quenched cell's gap can inflate them. In 99 chalcogenide cells the electronic constant was a median 6% above that of a method in VASP, and the static one 9%. In this cell, the program warned that the k-points may be too few for this response.", "electronic_dielectric_constant": 16.4, "static_dielectric_constant": 22.7, "mean_born_charges_e": {"Ge": 1.04, "Si": 0.76, "Te": -1.54}}, "run_times": ["r²SCAN+rVV10 relaxation, perturbation theory with a field and Allen–Feldman sums in our DFT code (100 atoms): 913 s on 16 vCPUs (AMD EPYC)."]}